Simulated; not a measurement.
{"formula": "Ba2BiO4", "space_group": "P1", "property": "point defect", "of": {"defect": "interstitial H"}, "method": {"name": "DD-RSH-CAM supercell at one k-point, with the atoms held where r²SCAN left them after a search in PBEsol, and corrected for its size", "program": "VASP 6.6.1, with our DFT code for the band gap and the permittivities, and pydefect 0.10.1 for the correction", "known_error": "This sort of defect wasn't checked systematically, but donors' levels deeper than 0.1 eV were 0.4 eV from measured ones on average, and anion vacancies' 0.2 eV."}, "notes": ["Charges from +1 to −1 were calculated, in a supercell of 112 atoms whose images lie 12.4 Å apart. There, at one mean-value k-point, away from Γ, VASP relaxed eleven defect structures with PBEsol, and then, with r²SCAN, the best at each charge that the defect held. A relaxation stops, often at its first step in the second functional, once it is predicted to gain under 4 meV more in the first or 8 meV in the second, and that gain is counted. One that runs out of steps may have up to 50 meV left. The size correction (after Kumagai and Oba) uses a static permittivity of 20 to 31 by axis.", "Only its likeliest places were calculated, so a lower one may have been missed. Only the nearest neighbours are listed, so longer bonds may be left out.", "In our tests on nine oxides of Zn, Cd or main-group metals, DD-RSH-CAM's gap was always wider than the measured one, by 0.7 eV on average. So this gap may be too wide, and levels may lie nearer one edge or both than is given."], "caution": "Some of these results are doubtful; see the notes after them.", "structure": {"cell": {"a": 6.223, "b": 6.202, "c": 14.113, "alpha": 102.58, "beta": 102.72, "gamma": 90.15}, "sites": [["Ba", "1a", 0, 0, 0], ["Ba", "1a", 0.0765, 0.5949, 0.2049], ["Ba", "1a", 0.2571, 0.7192, 0.4988], ["Ba", "1a", 0.3608, 0.33, 0.7046], ["Ba", "1a", 0.4715, 0.4784, 0.9981], ["Ba", "1a", 0.6008, 0.0655, 0.2035], ["Ba", "1a", 0.7262, 0.2461, 0.4979], ["Ba", "1a", 0.8286, 0.8477, 0.7054], ["Bi", "1a", 0.1631, 0.1576, 0.3516], ["Bi", "1a", 0.413, 0.9102, 0.8515], ["Bi", "1a", 0.6667, 0.6575, 0.3515], ["Bi", "1a", 0.916, 0.408, 0.8518], ["O", "1a", 0.0535, 0.4441, 0.023], ["O", "1a", 0.0491, 0.0437, 0.1922], ["O", "1a", 0.1678, 0.1463, 0.8376], ["O", "1a", 0.1688, 0.6629, 0.84], ["O", "1a", 0.2688, 0.275, 0.5112], ["O", "1a", 0.3658, 0.8406, 0.6916], ["O", "1a", 0.3941, 0.3863, 0.3307], ["O", "1a", 0.4061, 0.9184, 0.3534], ["O", "1a", 0.4531, -0.003, 0.0111], ["O", "1a", 0.63, 0.6256, 0.1806], ["O", "1a", 0.6601, 0.1586, 0.8648], ["O", "1a", 0.6593, 0.6765, 0.8617], ["O", "1a", 0.7124, 0.6956, 0.5205], ["O", "1a", 0.7844, 0.2838, 0.683], ["O", "1a", 0.9218, 0.398, 0.3492], ["O", "1a", 0.9362, 0.9281, 0.3752]], "relaxed_in": "r²SCAN", "starting_structure": "a guess, made by putting other elements into another crystal's structure, and relaxing or resizing it with learned potentials"}, "values": {"host_band_gap_eV": 0.98}, "ground_state": {"method": "r²SCAN", "program": "our DFT code", "energy_above_hull_meV_per_atom": 0, "magnetic_order": "none"}, "notes_on_the_results": {"notes": ["VASP then ran DD-RSH-CAM on two of the defect's structures and on the perfect cell, with the atoms held. Those are the states that were stable in r²SCAN or might become so, and the hybrid hasn't tested any other charge. The valence-band top is the perfect cell's highest level, moved by r²SCAN's step from its k-point to the true top, and the gap of 1.0 eV is DD-RSH-CAM's by our DFT code. These values leave out spin–orbit coupling, which narrows the ground state's gap by 0.06 eV. DD-RSH-CAM's share of exact exchange falls from 100% at short range to 14% at long range, which is the inverse of the crystal's electronic permittivity, and is half way between at 0.4 Å.", "As the Fermi level rises through the gap, the defect's charge seems to go from +1 to −1. (+1/−1) isn't settled: at a charge of 0, not every starting structure settled in the search for a distortion that traps its electron. Whatever that state's energy, the charges +1 and −1 cross 0.70 eV above the valence-band top and 0.28 eV below the conduction-band bottom, so the donor level is at least that deep. The charge of −1 may not be stable at all, since the state at a charge of 0 may lie lower.", "Counting from the valence-band top, the study from r²SCAN's energies, in HSE06's gap of 0.7 eV, has (+1/−1) unsettled at 0.55 eV.", "At a charge of +1, it has 1 O at 0.97 Å. At a charge of −1, it has 1 O at 0.97 Å.", "At a charge of −1, DD-RSH-CAM leaves a force of 1.3 eV/Å, net of any in the perfect cell, on an atom, so that state might gain up to some tenths of an eV by relaxing.", "Not every starting structure settled in the search for a distortion that traps an electron at a charge of +1, so a lower state at a charge of 0 may have been missed.", "The remaining notes are on the crystal's structure and ground state.", "In r²SCAN, a gap as narrow as this crystal's is often half the real one, or less."]}, "run_times": {"this_property": ["Our DFT code, r²SCAN DFPT permittivity and Born charges with their ground state (28 atoms, 50 k-points, 147-point k-mesh for the density and further k-points of its own for the field's response): 24 min on 16 vCPUs (AMD EPYC).", "Our DFT code, RPA@r²SCAN dielectric matrix at one q-point with its ground state (28 atoms, 2 k-points, 2,160 empty bands, 100 eV screening cutoff): 94 s on 16 vCPUs (AMD EPYC).", "Our DFT code, DD-RSH-CAM single point (28 atoms, 32 k-points): 8.3 min on 32 vCPUs (AMD EPYC).", "Our DFT code, DD-RSH-CAM's screened stand-in single point with band energies (28 atoms, 32 k-points, bands at 4 k-points): 12 min on 32 vCPUs (AMD EPYC).", "Our DFT code, r²SCAN single point (28 atoms, 24 k-points): 12 s on 16 vCPUs (AMD EPYC).", "Our DFT code, HSE06 single point with band energies (28 atoms, 32 k-points, bands at 4 k-points): 8.2 min on 32 vCPUs (AMD EPYC).", "Our DFT code, r²SCAN single point with band energies (28 atoms, 50 k-points, bands at 4 k-points): 29 s on 16 vCPUs (AMD EPYC).", "Our DFT code, r²SCAN DFPT Γ-point phonons, permittivity and Born charges with their ground state (28 atoms, 50 k-points, 147-point k-mesh for the density and further k-points of its own for the field's response): 24 min on 16 vCPUs (AMD EPYC).", "pydefect, finite-size charge corrections, 14 runs: 2 to 4 s each on 4 vCPUs (AMD EPYC), summing to 42 s.", "Its runs, timed or not, include those on the perfect crystal, and the semilocal search for the defect's structures."]}}